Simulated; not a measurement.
{"formula": "Nb14MoAl", "space_group": "P4/mmm", "property": "Bader charges", "method": {"name": "r²SCAN, with Bader's analysis of the density", "program": "our DFT code", "known_error": "In our tests on over 100 crystals, our DFT code's and VASP's mean charges of an element differed by 0.01 e in the median, and by about 0.3 e at most, in perchlorates, where our DFT code's match a calculation with all the electrons."}, "notes": ["Sites are numbered by element in the order of the structure's list, and are given only where an element's atoms differ by 0.05 e or more.", "A Bader charge is not an oxidation state: in a salt it's usually smaller, and in an alloy it also counts how the atoms share the space.", "Our own script averages the atoms' charges, and gives any maximum of the density on a bond between two like atoms of a non-metal or metalloid to those atoms.", "Electrons between the atoms, as in an electride, count as an atom's unless the density has a maximum there."], "structure": {"cell": {"a": 6.567, "c": 6.581}, "sites": [["Nb", "1a", 0, 0, 0], ["Nb", "1c", 0.5, 0.5, 0], ["Nb", "2e", 0, 0.5, 0.5], ["Nb", "2f", 0, 0.5, 0], ["Nb", "8r", 0.2457, 0.2457, 0.2517], ["Mo", "1b", 0, 0, 0.5], ["Al", "1d", 0.5, 0.5, 0.5]], "relaxed_in": "r²SCAN", "starting_structure": "a calculated one from the Alexandria database"}, "values": {"mean_charges_e": {"Nb": 0.07, "Mo": -0.66, "Al": -0.31}, "charges_of_unlike_sites_e": {"Nb1": -0.08, "Nb2": -0.02, "Nb3": 0.02, "Nb4": 0.07, "Nb5": 0.11}, "mean_basin_volumes_Å3": {"Nb": 17.7, "Mo": 19.1, "Al": 16.7}}, "ground_state": {"method": "r²SCAN", "program": "our DFT code", "energy_above_hull_meV_per_atom": 33, "magnetic_order": "none"}, "run_times": {"this_property": ["Our DFT code, r²SCAN single point with Bader charges (16 atoms, 686 k-points): 17 s on 16 vCPUs (AMD EPYC)."]}}